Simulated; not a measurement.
{"formula": "CaOsF6", "space_group": "R-3", "property": "electric field gradients and quadrupole couplings", "method": {"name": "r²SCAN", "program": "dft", "known_error": "These runs use the DFT code's usual PAW data, as the ground state did."}, "notes": ["The gradients are for atoms at rest. Vzz is the tensor's principal value of largest size. A coupling is the size of eQVzz/h, for the isotope's tabulated quadrupole moment Q (Stone, IAEA, INDC(NDS)-0833, 2021).", "Spin–orbit coupling is left out, which can move the gradients at and beside Os. In our tests it moved some heavy elements' by next to nothing, and Bi's in Bi₂Se₃ by over half.", "We haven't compared a gradient at Os with measurement, so the known error doesn't cover it.", "The gradient at Os depends on how its open d shell is filled, which spin–orbit coupling, left out here, can change. In our tests on four salts of Fe with nearly degenerate d orbitals, the splittings were mostly 1.6 to 3 times too large.", "The remaining notes are on the crystal's structure and ground state.", "The magnetic orders were compared without spin–orbit coupling, which is strong on Os, and can change which is lowest.", "r²SCAN can choose the wrong magnetic order, or give one to a crystal that really has none."], "caution": "The crystal's structure or ground state is in some doubt; see the notes after the results.", "values": {"sites": {"Ca": {"Vzz_1e21_V_per_m2": -1.26, "asymmetry": 0.18, "isotope": "43Ca", "quadrupole_coupling_size_MHz": 1.25, "highest_NQR_line_MHz": 0.266}, "Os": {"Vzz_1e21_V_per_m2": 44.2, "asymmetry": 0.29, "Vzz_axis": "at 40° to its shortest bond (to F)", "isotope": "189Os", "quadrupole_coupling_size_MHz": 920, "highest_NQR_line_MHz": 466}, "F": {"Vzz_1e21_V_per_m2": 14.3, "asymmetry": 0.28}}}, "structure": {"cell": {"a": 5.311, "c": 15.004}, "sites": [["Ca", "3a", 0, 0, 0], ["Os", "3b", 0, 0, 0.5], ["F", "18f", 0.0305, 0.3817, 0.2441]], "relaxed_in": "r²SCAN", "starting_structure": "a calculated one, made by putting other elements into a structure from the Materials Project or the Crystallography Open Database and relaxing it with the learned potential PET-OMat"}, "ground_state": {"method": "r²SCAN", "program": "dft", "energy_above_hull_meV_per_atom": 0, "magnetic_order": "antiferromagnetic", "kind_of_order_is_decided_in_this_method": false}, "notes_on_the_results": {"notes": ["By Löwdin's projections in the DFT code, Os's d orbitals hold 5.68 electrons, and dxy + dx²−y² − (dxz + dyz)/2 − dz² is +0.74, with z along the axis of Vzz. These counts move charge from anions to cations, so they compare only between sites with like neighbours, and to about 0.03 electron. A positive imbalance makes Vzz more positive, but uneven p orbitals, which aren't counted, often outweigh it.", "The gradients are those of the magnetic state, whose order, uneven filling of the orbitals or slight distortion can give a site a gradient or an asymmetry that the structure's symmetry forbids. Where it makes a site's atoms differ, the largest is given. Vzz runs from +13.6 to +14.3 at F. An NQR line leaves out the hyperfine field of that order, which would split it.", "The remaining notes are on the crystal's structure and ground state.", "The magnetic order is undecided, since the lowest states are too close to rank with confidence.", "In its magnetic order, a distortion strains the crystal by up to 1.8% and shifts atoms by up to 0.04 Å, which is averaged out in the structure that is given.", "Without a U, the gap in r²SCAN of a compound with moments on an open d shell can be several times too narrow.", "By the formula's charges, its Os has four 5d electrons, and in an octahedron spin–orbit coupling usually leaves such an ion with no moment (J = 0). So the real crystal may well have no moments on Os, and no order of them. In our tests K₂OsBr₆ and Ba₂YIrO₆ kept their moments even with the coupling, though both are really non-magnetic (Warzanowski et al., doi:10.1103/PhysRevB.108.125120, 2023; and Hammerath et al., arXiv:1707.06027, 2017)."]}, "run_times": {"this_property": ["r²SCAN single point with electric field gradients (16 atoms, 168 k-points, spin-polarised): 23 s on 16 vCPUs (Intel Xeon).", "r²SCAN single point (16 atoms, 168 k-points, spin-polarised): 37 s on 16 vCPUs (Intel Xeon).", "Together these used 16 vCPU-minutes."]}}